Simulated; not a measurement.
{"formula": "ZrO2", "space_group": "Pnma", "property": "elastic stiffness", "method": {"name": "r²SCAN, from the stresses under strains of about 1% with the atoms relaxed, at 0 K", "program": "dft", "known_error": "In our tests of r²SCAN on semiconductors and insulators without moments, the bulk modulus was typically 6% from the measured one (167 crystals), and the shear modulus 4%, mostly too high (57)."}, "notes": ["The constants are the independent ones, in Voigt's notation, with x along a and y in the plane of a and b.", "The first three moduli are a polycrystal's, as Hill's means of Reuss's and Voigt's bounds, and they give the sound speeds and the Debye temperature. The hydrostatic bulk modulus is a single crystal's, in the limit of zero pressure. The minimum conductivity is Cahill's estimate of what vibrations alone would carry in the same solid fully disordered, at high temperature, and isn't the crystal's.", "An elastically stable crystal can still have unstable vibrations.", "The remaining notes are on the crystal's structure and ground state.", "A real form can lie above another if it is made at high pressure or temperature. DFT can also misrank two forms, as r²SCAN puts rutile above anatase, and hcp Co above bcc.", "The gap in r²SCAN is typically 20 to 30% too narrow, by our tests."], "structure": {"cell": {"a": 7.677, "b": 3.446, "c": 5.418}, "sites": [["Zr", "4c", 0.1693, 0.25, 0.1446], ["O", "4c", 0.3565, 0.25, 0.8703], ["O", "4c", 0.3901, 0.25, 0.392]], "relaxed_in": "r²SCAN", "starting_structure": "a calculated one from the Alexandria database"}, "values": {"bulk_modulus_GPa": 168, "shear_modulus_GPa": 87.1, "young_modulus_GPa": 223, "poisson_ratio": 0.28, "elastically_stable": true, "elastic_constants_GPa": {"C11": 264, "C12": 125, "C13": 119, "C22": 304, "C23": 77.0, "C33": 305, "C44": 89.2, "C55": 54.1, "C66": 130}, "density_g_per_cm3": 5.71, "hydrostatic_bulk_modulus_GPa": 168, "bulk_modulus_bounds_GPa": [168, 168], "shear_modulus_bounds_GPa": [82.8, 91.5], "universal_anisotropy_index": 0.53, "bulk_over_shear_modulus": 1.93, "young_moduli_along_x_y_z_GPa": [186, 243, 250], "linear_compressibilities_along_x_y_z_per_TPa": [1.94, 1.98, 2.02], "longitudinal_sound_speed_km_per_s": 7.06, "transverse_sound_speed_km_per_s": 3.91, "mean_sound_speed_km_per_s": 4.35, "debye_temperature_K": 567, "minimum_lattice_thermal_conductivity_W_per_m_K": 1.6}, "measured": ["Measured on ZrO2 (phase not stated): Poisson's ratio 0.3 (commercial gauge block ceramic).", "Measured on ZrO2 (phase not stated): Poisson's ratio 0.31 (engineering ceramic).", "Measured on ZrO2 (phase not stated): Poisson's ratio 0.31 (ceramic, sintered).", "Measured on ZrO2 (phase not stated): Young's modulus 200 GPa (structural ceramic).", "Measured on ZrO2 (phase not stated): Young's modulus 200 GPa (ceramic, in tension).", "Measured on ZrO2 (phase not stated): Young's modulus 200 GPa.", "Measured: bulk modulus 316 GPa (OII).", "Measured: bulk modulus 332 GPa (cotunnite).", "Measured on ZrO2 (phase not stated): density 6.1 g/cm³ (structural zirconia ceramic).", "Measured on ZrO2 (phase not stated): density 5.76 g/cm³.", "Measured on ZrO2 (baddeleyite, P21/c): density 5.69 g/cm³.", "Measured on ZrO2 (phase not stated): longitudinal speed of sound 7020 m/s (ceramic, sample density 5.70 g/cm3).", "Measured on ZrO2 (phase not stated): longitudinal speed of sound 7020 m/s, or 7.02 km/s (ceramic, sample density 5.70 g/cm3).", "Measured on ZrO2 (monoclinic, P21/c): shear modulus 96 GPa (polycrystal, 298 K).", "Measured on ZrO2 (baddeleyite, P21/c): shear modulus 97 GPa.", "Measured on ZrO2 (phase not stated): transverse speed of sound 3660 m/s (ceramic, sample density 5.70 g/cm3).", "Measured on ZrO2 (phase not stated): transverse speed of sound 3660 m/s, or 3.66 km/s (ceramic, sample density 5.70 g/cm3)."], "ground_state": {"method": "r²SCAN", "program": "dft", "energy_above_hull_meV_per_atom": 27, "magnetic_order": "none"}, "notes_on_the_results": {"notes": ["The remaining notes are on the crystal's structure and ground state.", "The crystal lies 27 meV per atom above another structure of this formula, a measured one (COD 2300296) in space group P2_1/c."]}, "run_times": {"this_property": ["r²SCAN relaxation in a fixed cell for the elastic constants, 6 runs (12 atoms, 126 k-points): from 7 s to 11 s (both of those: 5 steps) on 16 vCPUs (AMD EPYC), summing to 52 s.", "r²SCAN relaxation in a fixed cell for the elastic constants (12 atoms, 126 k-points, 1 step): 8 s on 4 vCPUs (AMD EPYC).", "Together these used 14 vCPU-minutes."]}}